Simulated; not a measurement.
{"formula": "MnNb2Se6", "space_group": "C2/m", "property": "magnetic ground state among collinear orders", "method": {"name": "r²SCAN+rVV10", "program": "dft", "known_error": "On metals of V to Ni other than oxides and halides in our tests, it told rightly whether a magnet has a net moment or is an antiferromagnet in 82 of 96, made strong magnets' net moments 14% too large on average, and gave moments to 13 of 22 that have no magnetic order. Its competing phases and elements may have used any of our builds. Put on one zero, their energies agreed within 0.13 meV per atom in nine of ten, but about one magnetic run in fifty ended in another state."}, "notes": ["The moments are spins alone, and a site's is that within a sphere whose radius is about 0.4 of its atom's shortest bond.", "A label such as Se1 counts that element's sites, in the structure's order.", "Plain r²SCAN's moments in the antiferromagnetic metals that we tested were about right where the measured ones are large, but 1 to 2 μB too high where those are about 2 μB or less. Plain r²SCAN also gives moments, small or large, to many metals that have no magnetic order."], "caution": "Some of these results are doubtful; see the notes after them.", "values": {"magnetic_order": "antiferromagnetic", "kind_of_order_is_decided_in_this_method": true, "net_moment_μB_per_formula_unit": 0.0, "site_moments_μB": {"Mn": [3.33, -3.33], "Se1": [0.05, -0.05], "Se2": [0.04, -0.04]}, "list_of_orders": [{"order": "the ground state's order (spins opposed in all of the Mn–Mn pairs at 3.41 Å, half at 6.60 Å and half at 9.52 Å)", "energy_meV_per_magnetic_atom": -1.7}, {"order": "spins opposed in none of the Mn–Mn pairs at 3.41 Å, all at 6.60 Å and none at 9.52 Å", "energy_meV_per_magnetic_atom": -0.2}, {"order": "parallel spins", "energy_meV_per_magnetic_atom": 0}, {"order": "spins opposed in none of the Mn–Mn pairs at 3.41 Å, none at 6.60 Å and all at 9.52 Å", "energy_meV_per_magnetic_atom": 0.7}]}, "structure": {"cell": {"a": 12.768, "b": 3.399, "c": 10.439, "beta": 117.79}, "sites": [["Mn", "2a", 0, 0, 0], ["Nb", "4i", 0.3255, 0, 0.7137], ["Se", "4i", 0.0021, 0, 0.2331], ["Se", "4i", 0.2132, 0, 0.1224], ["Se", "4i", 0.3373, 0, 0.4587]], "relaxed_in": "r²SCAN+rVV10", "starting_structure": "a calculated one from the Alexandria database"}, "ground_state": {"method": "r²SCAN+rVV10", "program": "dft", "energy_above_hull_meV_per_atom": 61}, "notes_on_the_results": {"notes": ["By their coarse meshes of k-points, the list's energies can be several meV off.", "Spins are opposed in all of the Mn–Mn pairs at 3.40 Å. The spins form alternating (1 1 −1) layers, 3.2 Å apart.", "This is the lowest state found from 11 collinear starts. The list's distances and energies, per Mn, are from rougher runs with fewer k-points, on the structure relaxed from parallel spins. With the two compared states relaxed and with the full k-points, this state lies 13.3 meV per Mn below parallel spins. The list leaves out further states, from +5.3 up.", "The ground state's bands, in r²SCAN+rVV10, touch or overlap only slightly, and that functional can close a real gap."]}}